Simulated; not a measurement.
{"formula": "Au2SnTe", "space_group": "P2_1/m", "property": "orbital make-up of the electronic states", "method": {"name": "r²SCAN+rVV10, with Löwdin's projections of the states", "program": "our DFT code", "known_error": "In our tests on 61 crystals, our DFT code and VASP agreed within 0.05 eV on a centre and 1 point on a share nine times in ten, but another choice of orbitals often changes a share by 10 to 60% of itself, and typically moves a centre by 0.1 eV, or by 0.3 for an early metal's d and 0.7 for a metal's p."}, "notes": ["Our DFT code projects the states on free atoms' orbitals, made orthogonal by Löwdin's method, and our own script averages over energy, so counts and shares are approximate.", "A shell's centre is the mean energy of the middle 80% of its filled states, over all its element's atoms, and its marks are the means around their 10% and 90% points. Its count includes its share of the bonds, so a formally empty shell has one too.", "Energies are from the Fermi level, and states are counted down to −12 eV, or −17 for Sn 5s, Sn 5p, Te 5s and Te 5p. A shell may have gaps between its marks, so its centre is a mean and needn't be a level. Weight in a distant band can pull a mark far out, and the centre too.", "Densities of states are of both spins, and are converged to about 5%, except beside narrow peaks and in dips. Those at the Fermi level are averaged over about 0.1 eV, so beside a steep edge they take in its tail.", "The rest of the states lies in shells that aren't named, such as most elements' outer s, or in no orbital, as between the atoms. Most metals' empty p shells aren't projected on, so their neighbours' counts and shares take in part of that weight.", "These states are calculated without spin–orbit coupling, which would split Au 5d, Sn 5p and Te 5p."], "structure": {"cell": {"a": 4.668, "b": 7.002, "c": 6.074, "beta": 106.69}, "sites": [["Au", "4f", 0.2347, 0.0525, 0.2286], ["Sn", "2e", 0.5183, 0.25, 0.9494], ["Te", "2e", 0.9698, 0.25, 0.563]], "relaxed_in": "r²SCAN+rVV10", "starting_structure": "a calculated one from the Alexandria database"}, "values": {"filled_shells": {"Au 5d": {"electrons_per_atom": 9.7, "centre_eV": -4.59, "lower_mark_eV": -6.0, "upper_mark_eV": -3.0}, "Sn 5s": {"electrons_per_atom": 1.7, "centre_eV": -7.26, "lower_mark_eV": -9.7, "upper_mark_eV": -1.8}, "Sn 5p": {"electrons_per_atom": 2.5, "centre_eV": -3.77, "lower_mark_eV": -8.0, "upper_mark_eV": -0.8}, "Te 5s": {"electrons_per_atom": 1.9, "centre_eV": -11.87, "lower_mark_eV": -12.9, "upper_mark_eV": -5.4}, "Te 5p": {"electrons_per_atom": 4.3, "centre_eV": -3.71, "lower_mark_eV": -6.9, "upper_mark_eV": -1.1}}, "states_at_the_fermi_level_per_eV_per_atom": 0.27, "mean_states_per_eV_per_atom_in_ranges_from_the_fermi_level": {"−1.5 to 0 eV": 0.32, "−0.3 to 0 eV": 0.29, "0 to 0.3 eV": 0.29, "0 to 1.5 eV": 0.34}, "shares_at_the_fermi_level_percent": {"Te 5p": 32, "Sn 5p": 25, "Au 5d": 16, "Sn 5s": 9, "Te 5s": 2, "the rest": 16}, "states_at_the_fermi_level_per_eV_per_atom_of_its_element": {"Au 5d": 0.088, "Sn 5s": 0.095, "Sn 5p": 0.27, "Te 5s": 0.02, "Te 5p": 0.34}}, "ground_state": {"method": "r²SCAN+rVV10", "program": "our DFT code", "energy_above_hull_meV_per_atom": 105, "magnetic_order": "none"}, "notes_on_the_results": {"notes": ["Within 1.5 eV of the Fermi level the density of states, per eV and atom and averaged over about 0.1 eV, is highest (0.55) at the lower end of that range. Within 1.5 eV of the Fermi level it is lowest (0.25) at −0.50 eV."]}, "run_times": {"this_property": ["Our DFT code, r²SCAN+rVV10 single point with density of states (8 atoms, 240 k-points, 1,800-point k-mesh for the density of states): 39 s on 16 vCPUs (AMD EPYC)."]}}